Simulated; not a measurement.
{"formula": "AgMo6S8", "space_group": "R-3", "property": "phonon-limited electrical resistivity", "method": {"name": "An attempt at harmonic phonons and their coupling to the electrons by linear response in r²SCAN, without spin–orbit coupling", "program": "dft", "known_error": "In our tests, several metals that have been made had an imaginary phonon in PBEsol, and of the 48 that didn't, three had one in r²SCAN."}, "structure": {"cell": {"a": 9.368, "c": 10.828}, "sites": [["Ag", "3a", 0, 0, 0], ["Mo", "18f", 0.0136, 0.1729, 0.3929], ["S", "6c", 0, 0, 0.2223], ["S", "18f", 0.0192, 0.3821, 0.2514]], "relaxed_in": "r²SCAN", "starting_structure": "a calculated one from the Materials Project"}, "values": {"resistivity_300K_microohm_cm": null}, "ground_state": {"method": "r²SCAN", "program": "dft", "energy_above_hull_meV_per_atom": 31, "magnetic_order": "none"}, "notes_on_the_results": {"notes": ["No value is given. In r²SCAN it has an imaginary harmonic phonon, of 1.9i meV at q = (0.5, 0.5, 0) in the reciprocal axes of the cell that is given, which is small enough to be an error of the meshes or the functional. In that phonon, S has 50% of the atoms' mean square displacement and Mo 50%. That displacement is 81% in the plane of a and b and 19% along c. Of the mean square motion between S and its nearest neighbours (Ag and Mo), 11% is along the bonds and the rest across them. No larger mesh was tried, by our limits on a calculation's memory and time."]}, "run_times": {"this_property": ["r²SCAN single point (15 atoms, 54 k-points): 10 s on 4 vCPUs (AMD EPYC).", "r²SCAN single point (15 atoms, 324 k-points): 10 s on 16 vCPUs (AMD EPYC).", "r²SCAN relaxation (15 atoms, 128 k-points, 2 steps): 8 s on 16 vCPUs (AMD EPYC).", "r²SCAN DFPT electron–phonon coupling with its ground state, Boltzmann resistivity and Eliashberg equations, completed despite an imaginary phonon (15 atoms, 6×6×6 k-mesh, 2×2×2 q-mesh, 14×14×14 fine k- and q-mesh): 11 min on 60 vCPUs (AMD EPYC).", "Together these used 11 vCPU-hours."]}}